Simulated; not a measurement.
{"series": "Mo(N(CH3)2)3*, on the clean faces of conductors", "what_changes": "the face", "about": "These values are gathered from the members' own records, and the series may have further members that aren't given here. A pair of members is compared in the methods that have both. The methods disagree on it if two put it in opposite orders, each by more than any stated margin, and it's otherwise too close to tell if one is within that margin. Signs are counted likewise. A percentage is null where the mean size is within the margin. Agreement between methods doesn't show that they're right.", "quantities": [{"quantity": "the energy of Mo(solid) + 6 CH4(g) + 3 NH3(g) → Mo(N(CH3)2)3* + 7.5 H2(g), in eV", "methods_and_checks": ["Plane-wave PAW DFT. rev-vdW-DF2 made the structures and vibrations, from starts that learned potentials proposed, and r²SCAN+rVV10, optB88-vdW and RPBE are single points on those structures. optB88-vdW is close kin to rev-vdW-DF2, so their agreement shows little, and RPBE has no dispersion, so it binds large fragments too weakly. A star marks what is adsorbed. Each fragment is alone in its cell on a clean face, where a film that grows is crowded and rough. Energies are electronic, with no zero-point energy unless they say so. Against 9 binding energies of H, O and small molecules on Ru, Rh and Ir, derived from measurements, the mean absolute error was 0.33 eV (29% of the mean size) in rev-vdW-DF2, 0.49 (43%) in r²SCAN+rVV10, 0.33 (29%) in optB88-vdW and 0.29 (25%) in RPBE. In rev-vdW-DF2, all of them were too strong. RPBE's error is mostly that of NH₃ and two alkanes, which it binds too weakly or not at all. In rev-vdW-DF2, 7 differences between them of over 0.2 eV (0.61 on average) were 25% off, and 100% had the right sign. So rev-vdW-DF2 missed our pass mark (0.2 eV and 25%, with differences under 50% off and 85% right in sign). Trends between faces are barely tested. No measured case had a halogen, a precursor or a large ligand, or was on Mo or a compound. In all 26 whole reactions that were checked against tabulated enthalpies (of metal halides, carbonyls and RuO₄), all four methods put the way from the gaseous precursor to the film too far uphill, by a mean 1.6 to 1.9 eV a molecule (47% to 57% of the mean size). Their spread doesn't show this error, and how it's shared among the steps is unknown."], "members": [{"member": "Mo(110)", "rev-vdW-DF2": 3.1, "r²SCAN+rVV10": 3.61, "optB88-vdW": 2.79, "RPBE": 6.55}, {"member": "Mo(111)", "rev-vdW-DF2": 1.99, "r²SCAN+rVV10": 2.39, "optB88-vdW": 1.71, "RPBE": 5.39}, {"member": "Mo(321)", "rev-vdW-DF2": 2.61, "r²SCAN+rVV10": 2.93, "optB88-vdW": 2.42, "RPBE": 6.52}, {"member": "Mo₃Si(110)", "rev-vdW-DF2": 3.78, "r²SCAN+rVV10": 4.48, "optB88-vdW": 3.45, "RPBE": 7.15}, {"member": "Mo₅Si₃(110)", "rev-vdW-DF2": 4.53, "r²SCAN+rVV10": 5.15, "optB88-vdW": 4.36, "RPBE": 8.29}, {"member": "hexagonal MoSi₂(10-11)", "rev-vdW-DF2": 4.4, "r²SCAN+rVV10": 4.71, "optB88-vdW": 4.19, "RPBE": 7.71}, {"member": "tetragonal MoSi₂(110)", "rev-vdW-DF2": 3.41, "r²SCAN+rVV10": 4.1, "optB88-vdW": 3.12, "RPBE": 6.95}, {"member": "tetragonal MoSi₂(112)", "rev-vdW-DF2": 3.01, "r²SCAN+rVV10": 3.41, "optB88-vdW": 2.77, "RPBE": 6.34}, {"member": "β-Mo₂N(001)", "rev-vdW-DF2": 2.88, "r²SCAN+rVV10": 3.32, "optB88-vdW": 2.49, "RPBE": 6.54}], "agreement": {"margin": 0.05, "all methods but RPBE": {"on_each_member's_sign": {"agree": 9, "disagree": 0}, "on_each_pair's_order": {"agree": 35, "disagree": 0, "too_close_to_tell": 1}}, "all methods": {"on_each_member's_sign": {"agree": 9, "disagree": 0}, "on_each_pair's_order": {"agree": 30, "disagree": 2, "too_close_to_tell": 4}}, "r²SCAN+rVV10 against rev-vdW-DF2": {"on_each_member's_sign": {"agree": 9, "disagree": 0}, "on_each_pair's_order": {"agree": 36, "disagree": 0}, "mean_difference": 0.488, "mean_absolute_difference_as_percent_of_the_mean_size": 14.8, "mean_absolute_difference_in_changes_between_members_as_percent_of_their_mean_size": 18.2}, "optB88-vdW against rev-vdW-DF2": {"on_each_member's_sign": {"agree": 9, "disagree": 0}, "on_each_pair's_order": {"agree": 35, "disagree": 0, "too_close_to_tell": 1}, "mean_difference": -0.268, "mean_absolute_difference_as_percent_of_the_mean_size": 8.1, "mean_absolute_difference_in_changes_between_members_as_percent_of_their_mean_size": 8.7}, "RPBE against rev-vdW-DF2": {"on_each_member's_sign": {"agree": 9, "disagree": 0}, "on_each_pair's_order": {"agree": 31, "disagree": 2, "too_close_to_tell": 3}, "mean_difference": 3.53, "mean_absolute_difference_as_percent_of_the_mean_size": 106.8, "mean_absolute_difference_in_changes_between_members_as_percent_of_their_mean_size": 24.9}}}]}